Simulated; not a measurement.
{"formula": "CaGeSi", "space_group": "C2/m", "property": "band gap", "method": {"name": "HSE06, without phonons or spin–orbit coupling", "program": "dft", "known_error": "In our tests HSE06 closed several narrow gaps, of up to 0.3 eV, and an optical one of 0.75 eV. A zero can also be false where the real crystal has a lower symmetry."}, "caution": "The crystal's structure or ground state is in some doubt; see the notes after the results.", "structure": {"cell": {"a": 10.765, "b": 3.902, "c": 6.755, "beta": 102.12}, "sites": [["Ca", "4i", 0.2475, 0, 0.2523], ["Ge", "4i", 0.0512, 0, 0.8459], ["Si", "4i", 0.4535, 0, 0.6469]], "relaxed_in": "r²SCAN", "starting_structure": "a calculated one from the Alexandria database"}, "values": {"band_gap_eV": 0.0}, "ground_state": {"method": "r²SCAN", "program": "dft", "energy_above_hull_meV_per_atom": 15, "band_gap_eV": 0.0, "magnetic_order": "none"}, "notes_on_the_results": {"notes": ["The remaining notes are on the crystal's structure and ground state.", "Another structure of this formula, one from OQMD in space group R-3m, lies 6 meV per atom below the crystal."]}, "run_times": {"this_property": ["HSE06 single point with band energies (6 atoms, 128 k-points, bands at 5 k-points): 25 s on 16 vCPUs (Intel Xeon)."]}}